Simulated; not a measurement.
{"formula": "BaMg2Ga6", "space_group": "Immm", "property": "Bader charges", "method": {"name": "r²SCAN, with Bader's analysis of the density", "program": "our DFT code", "known_error": "In our tests on over 100 crystals, our DFT code's and VASP's mean charges of an element differed by 0.01 e in the median, and by about 0.3 e at most, in perchlorates, where our DFT code's match a calculation with all the electrons."}, "notes": ["Sites are numbered by element in the order of the structure's list, and are given only where an element's atoms differ by 0.05 e or more.", "A Bader charge is not an oxidation state: in a salt it's usually smaller, and in an alloy it also counts how the atoms share the space.", "Our own script averages the atoms' charges, and gives any maximum of the density on a bond between two like atoms of a non-metal or metalloid to those atoms.", "Electrons between the atoms, as in an electride, count as an atom's unless the density has a maximum there."], "values": {"mean_charges_e": {"Ba": 1.25, "Mg": 1.56, "Ga": -0.73}, "charges_of_unlike_sites_e": {"Ga1": -1.07, "Ga2": -0.56}, "mean_basin_volumes_Å3": {"Ba": 27.4, "Mg": 6.8, "Ga": 26.2}}, "structure": {"cell": {"a": 4.333, "b": 7.648, "c": 11.961}, "sites": [["Ba", "2a", 0, 0, 0], ["Mg", "4j", 0.5, 0, 0.3764], ["Ga", "4h", 0, 0.1633, 0.5], ["Ga", "8l", 0, 0.2908, 0.3051]], "relaxed_in": "r²SCAN", "starting_structure": "a calculated one from the Alexandria database"}, "ground_state": {"method": "r²SCAN", "program": "our DFT code", "energy_above_hull_meV_per_atom": 53, "magnetic_order": "none"}, "run_times": {"this_property": ["Our DFT code, r²SCAN single point with Bader charges (9 atoms, 540 k-points): 37 s on 4 vCPUs (AMD EPYC)."]}}